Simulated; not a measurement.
{"formula": "Rb3TlCl6", "space_group": "P2_1/c", "property": "infrared spectrum", "method": {"name": "r²SCAN+rVV10, from the harmonic vibrations at Γ and the Born charges, with the response to a field in r²SCAN", "program": "dft", "known_error": "In our tests of r²SCAN on 200 measured infrared and Raman lines of 41 crystals, half of the frequencies were within 1.6% and nine in ten within 7%, soft ones worst, but no intensity was compared with a measurement."}, "notes": ["By symmetry, the optical modes are 27Ag + 27Bg, seen in Raman spectra alone; and 32Au + 31Bu, seen in infrared spectra alone.", "Only a few kinds of bond are examined in naming a mode's motion, so it may also stretch others.", "The lines are at their harmonic, transverse frequencies. Stability away from Γ wasn't calculated. Intensities are areas, averaged over directions and for a mole of the formula as it's written. A relative one has the largest as 100, and is null where symmetry forbids the line. Brackets give the direction of the field that is absorbed. Only the main shares of the kinetic energy are given.", "The values leave out spin–orbit coupling.", "The remaining notes are on the crystal's structure and ground state.", "The gap of a halide in r²SCAN+rVV10 is typically 25 to 35% too narrow, by our tests."], "structure": {"cell": {"a": 13.186, "b": 7.868, "c": 12.403, "beta": 107.83}, "sites": [["Rb", "4e", 0.0952, 0.0486, 0.3588], ["Rb", "4e", 0.316, 0.5642, 0.2623], ["Rb", "4e", 0.3176, 0.0697, 0.1166], ["Tl", "2a", 0, 0, 0], ["Tl", "2d", 0.5, 0, 0.5], ["Cl", "4e", 0.099, 0.2227, 0.6076], ["Cl", "4e", 0.1228, 0.4985, 0.376], ["Cl", "4e", 0.1276, 0.6907, 0.6509], ["Cl", "4e", 0.3464, 0.7012, 0.0064], ["Cl", "4e", 0.348, 0.2086, 0.3932], ["Cl", "4e", 0.4987, 0.6404, 0.8075]], "relaxed_in": "r²SCAN+rVV10", "starting_structure": "a measured one from the Crystallography Open Database"}, "values": {"infrared_active_lines": 63, "strongest_line_cm-1": 240, "its_intensity_km_per_mol": 117, "total_intensity_km_per_mol": 1028, "highest_polar_longitudinal_frequency_cm-1": 271, "lines": [{"frequency_cm-1": 30, "symmetry": "Au (∥ b)", "relative_intensity": 3, "raman_active": false, "kinetic_energy": "Tl 37%, Rb 34%, Cl 30%", "motion": "shifts TlCl₆ groups"}, {"frequency_cm-1": 31, "symmetry": "Ag", "relative_intensity": null, "raman_active": true, "kinetic_energy": "Rb 88%"}, {"frequency_cm-1": 32, "symmetry": "Bu (⊥ b)", "relative_intensity": 0, "raman_active": false, "kinetic_energy": "Tl 40%, Rb 34%, Cl 26%", "motion": "shifts TlCl₆ groups"}, {"frequency_cm-1": 35, "symmetry": "Bg", "relative_intensity": null, "raman_active": true, "kinetic_energy": "Cl 60%, Rb 40%", "motion": "turns TlCl₆ groups"}, {"frequency_cm-1": 35, "symmetry": "Au (∥ b)", "relative_intensity": 6, "raman_active": false, "kinetic_energy": "Rb 64%, Tl 22%"}, {"frequency_cm-1": 38, "symmetry": "Ag", "relative_intensity": null, "raman_active": true, "kinetic_energy": "Rb 73%, Cl 27%"}, {"frequency_cm-1": 38, "symmetry": "Bg", "relative_intensity": null, "raman_active": true, "kinetic_energy": "Rb 78%, Cl 22%"}, {"frequency_cm-1": 38, "symmetry": "Bu (⊥ b)", "relative_intensity": 3, "raman_active": false, "kinetic_energy": "Rb 59%, Tl 27%"}, {"frequency_cm-1": 40, "symmetry": "Au (∥ b)", "relative_intensity": 3, "raman_active": false, "kinetic_energy": "Rb 49%, Tl 33%, Cl 18%"}, {"frequency_cm-1": 41, "symmetry": "Bu (⊥ b)", "relative_intensity": 2, "raman_active": false, "kinetic_energy": "Tl 42%, Rb 32%, Cl 26%", "motion": "shifts TlCl₆ groups"}, {"frequency_cm-1": 43, "symmetry": "Au (∥ b)", "relative_intensity": 1, "raman_active": false, "kinetic_energy": "Tl 45%, Rb 29%, Cl 25%", "motion": "shifts TlCl₆ groups"}, {"frequency_cm-1": 43, "symmetry": "Bg", "relative_intensity": null, "raman_active": true, "kinetic_energy": "Rb 65%, Cl 35%"}, {"frequency_cm-1": 46, "symmetry": "Au (∥ b)", "relative_intensity": 0, "raman_active": false, "kinetic_energy": "Tl 43%, Rb 37%, Cl 20%"}, {"frequency_cm-1": 47, "symmetry": "Bu (⊥ b)", "relative_intensity": 3, "raman_active": false, "kinetic_energy": "Tl 38%, Rb 31%, Cl 31%", "motion": "shifts TlCl₆ groups"}, {"frequency_cm-1": 47, "symmetry": "Bg", "relative_intensity": null, "raman_active": true, "kinetic_energy": "Rb 72%, Cl 28%"}, {"frequency_cm-1": 49, "symmetry": "Ag", "relative_intensity": null, "raman_active": true, "kinetic_energy": "Rb 68%, Cl 32%"}, {"frequency_cm-1": 50, "symmetry": "Bu (⊥ b)", "relative_intensity": 3, "raman_active": false, "kinetic_energy": "Rb 45%, Tl 35%, Cl 20%"}, {"frequency_cm-1": 51, "symmetry": "Ag", "relative_intensity": null, "raman_active": true, "kinetic_energy": "Rb 61%, Cl 39%"}, {"frequency_cm-1": 52, "symmetry": "Bu (⊥ b)", "relative_intensity": 5, "raman_active": false, "kinetic_energy": "Rb 50%, Tl 25%, Cl 24%"}, {"frequency_cm-1": 53, "symmetry": "Au (∥ b)", "relative_intensity": 2, "raman_active": false, "kinetic_energy": "Rb 65%, Cl 17%, Tl 17%"}, {"frequency_cm-1": 54, "symmetry": "Bg", "relative_intensity": null, "raman_active": true, "kinetic_energy": "Rb 62%, Cl 38%"}, {"frequency_cm-1": 55, "symmetry": "Bu (⊥ b)", "relative_intensity": 2, "raman_active": false, "kinetic_energy": "Rb 69%, Tl 20%"}, {"frequency_cm-1": 56, "symmetry": "Au (∥ b)", "relative_intensity": 6, "raman_active": false, "kinetic_energy": "Tl 42%, Rb 38%, Cl 20%"}, {"frequency_cm-1": 59, "symmetry": "Bg", "relative_intensity": null, "raman_active": true, "kinetic_energy": "Rb 74%, Cl 26%"}, {"frequency_cm-1": 60, "symmetry": "Ag", "relative_intensity": null, "raman_active": true, "kinetic_energy": "Rb 78%, Cl 22%"}, {"frequency_cm-1": 61, "symmetry": "Au (∥ b)", "relative_intensity": 0, "raman_active": false, "kinetic_energy": "Rb 43%, Tl 35%, Cl 22%"}, {"frequency_cm-1": 62, "symmetry": "Bg", "relative_intensity": null, "raman_active": true, "kinetic_energy": "Cl 56%, Rb 44%"}, {"frequency_cm-1": 62, "symmetry": "Au (∥ b)", "relative_intensity": 0, "raman_active": false, "kinetic_energy": "Rb 63%, Cl 22%, Tl 15%"}, {"frequency_cm-1": 63, "symmetry": "Bu (⊥ b)", "relative_intensity": 3, "raman_active": false, "kinetic_energy": "Rb 76%"}, {"frequency_cm-1": 64, "symmetry": "Ag", "relative_intensity": null, "raman_active": true, "kinetic_energy": "Rb 78%, Cl 22%"}, {"frequency_cm-1": 66, "symmetry": "Bg", "relative_intensity": null, "raman_active": true, "kinetic_energy": "Rb 51%, Cl 49%"}, {"frequency_cm-1": 69, "symmetry": "Ag", "relative_intensity": null, "raman_active": true, "kinetic_energy": "Cl 67%, Rb 33%", "motion": "turns TlCl₆ groups"}, {"frequency_cm-1": 69, "symmetry": "Au (∥ b)", "relative_intensity": 2, "raman_active": false, "kinetic_energy": "Rb 55%, Cl 27%, Tl 18%"}, {"frequency_cm-1": 70, "symmetry": "Ag", "relative_intensity": null, "raman_active": true, "kinetic_energy": "Cl 51%, Rb 49%"}, {"frequency_cm-1": 73, "symmetry": "Bu (⊥ b)", "relative_intensity": 3, "raman_active": false, "kinetic_energy": "Rb 69%, Cl 17%"}, {"frequency_cm-1": 73, "symmetry": "Au (∥ b)", "relative_intensity": 0, "raman_active": false, "kinetic_energy": "Rb 63%, Cl 23%"}, {"frequency_cm-1": 76, "symmetry": "Bu (⊥ b)", "relative_intensity": 10, "raman_active": false, "kinetic_energy": "Rb 63%, Cl 19%, Tl 18%"}, {"frequency_cm-1": 76, "symmetry": "Ag", "relative_intensity": null, "raman_active": true, "kinetic_energy": "Cl 60%, Rb 40%", "motion": "turns TlCl₆ groups"}, {"frequency_cm-1": 77, "symmetry": "Bg", "relative_intensity": null, "raman_active": true, "kinetic_energy": "Rb 87%"}, {"frequency_cm-1": 79, "symmetry": "Ag", "relative_intensity": null, "raman_active": true, "kinetic_energy": "Rb 67%, Cl 33%"}, {"frequency_cm-1": 81, "symmetry": "Bu (⊥ b)", "relative_intensity": 7, "raman_active": false, "kinetic_energy": "Rb 57%, Cl 22%, Tl 21%"}, {"frequency_cm-1": 82, "symmetry": "Bu (⊥ b)", "relative_intensity": 10, "raman_active": false, "kinetic_energy": "Rb 42%, Cl 38%, Tl 20%"}, {"frequency_cm-1": 82, "symmetry": "Ag", "relative_intensity": null, "raman_active": true, "kinetic_energy": "Cl 64%, Rb 36%", "motion": "turns TlCl₆ groups"}, {"frequency_cm-1": 83, "symmetry": "Au (∥ b)", "relative_intensity": 0, "raman_active": false, "kinetic_energy": "Rb 70%, Tl 17%"}, {"frequency_cm-1": 85, "symmetry": "Bg", "relative_intensity": null, "raman_active": true, "kinetic_energy": "Rb 63%, Cl 37%"}, {"frequency_cm-1": 85, "symmetry": "Ag", "relative_intensity": null, "raman_active": true, "kinetic_energy": "Cl 73%, Rb 27%", "motion": "turns TlCl₆ groups"}, {"frequency_cm-1": 86, "symmetry": "Au (∥ b)", "relative_intensity": 3, "raman_active": false, "kinetic_energy": "Rb 57%, Cl 25%, Tl 18%"}, {"frequency_cm-1": 90, "symmetry": "Bu (⊥ b)", "relative_intensity": 4, "raman_active": false, "kinetic_energy": "Cl 60%, Rb 25%, Tl 15%", "motion": "bends TlCl₆ groups"}, {"frequency_cm-1": 90, "symmetry": "Bg", "relative_intensity": null, "raman_active": true, "kinetic_energy": "Rb 58%, Cl 42%"}, {"frequency_cm-1": 92, "symmetry": "Ag", "relative_intensity": null, "raman_active": true, "kinetic_energy": "Rb 78%, Cl 22%"}, {"frequency_cm-1": 92, "symmetry": "Bg", "relative_intensity": null, "raman_active": true, "kinetic_energy": "Cl 63%, Rb 37%"}, {"frequency_cm-1": 93, "symmetry": "Au (∥ b)", "relative_intensity": 0, "raman_active": false, "kinetic_energy": "Cl 61%, Rb 24%, Tl 16%", "motion": "bends TlCl₆ groups"}, {"frequency_cm-1": 94, "symmetry": "Au (∥ b)", "relative_intensity": 18, "raman_active": false, "kinetic_energy": "Cl 62%, Rb 30%", "motion": "bends TlCl₆ groups"}, {"frequency_cm-1": 95, "symmetry": "Bu (⊥ b)", "relative_intensity": 5, "raman_active": false, "kinetic_energy": "Cl 50%, Rb 30%, Tl 20%", "motion": "bends TlCl₆ groups"}, {"frequency_cm-1": 97, "symmetry": "Bg", "relative_intensity": null, "raman_active": true, "kinetic_energy": "Cl 50%, Rb 50%"}, {"frequency_cm-1": 98, "symmetry": "Bg", "relative_intensity": null, "raman_active": true, "kinetic_energy": "Cl 70%, Rb 30%", "motion": "turns TlCl₆ groups"}, {"frequency_cm-1": 99, "symmetry": "Au (∥ b)", "relative_intensity": 0, "raman_active": false, "kinetic_energy": "Cl 66%, Rb 24%", "motion": "bends TlCl₆ groups"}, {"frequency_cm-1": 99, "symmetry": "Ag", "relative_intensity": null, "raman_active": true, "kinetic_energy": "Cl 64%, Rb 36%", "motion": "turns TlCl₆ groups"}, {"frequency_cm-1": 99, "symmetry": "Bu (⊥ b)", "relative_intensity": 1, "raman_active": false, "kinetic_energy": "Cl 81%", "motion": "bends TlCl₆ groups"}, {"frequency_cm-1": 100, "symmetry": "Au (∥ b)", "relative_intensity": 0, "raman_active": false, "kinetic_energy": "Cl 70%, Rb 22%", "motion": "bends TlCl₆ groups"}, {"frequency_cm-1": 101, "symmetry": "Bu (⊥ b)", "relative_intensity": 0, "raman_active": false, "kinetic_energy": "Cl 69%, Rb 29%", "motion": "bends TlCl₆ groups"}, {"frequency_cm-1": 105, "symmetry": "Bg", "relative_intensity": null, "raman_active": true, "kinetic_energy": "Cl 63%, Rb 37%"}, {"frequency_cm-1": 106, "symmetry": "Au (∥ b)", "relative_intensity": 28, "raman_active": false, "kinetic_energy": "Cl 68%, Tl 21%", "motion": "bends TlCl₆ groups"}, {"frequency_cm-1": 107, "symmetry": "Bu (⊥ b)", "relative_intensity": 0, "raman_active": false, "kinetic_energy": "Cl 82%", "motion": "bends TlCl₆ groups"}, {"frequency_cm-1": 108, "symmetry": "Ag", "relative_intensity": null, "raman_active": true, "kinetic_energy": "Cl 64%, Rb 36%"}, {"frequency_cm-1": 113, "symmetry": "Bu (⊥ b)", "relative_intensity": 38, "raman_active": false, "kinetic_energy": "Cl 84%", "motion": "bends TlCl₆ groups"}, {"frequency_cm-1": 113, "symmetry": "Au (∥ b)", "relative_intensity": 18, "raman_active": false, "kinetic_energy": "Cl 81%, Rb 15%", "motion": "bends TlCl₆ groups"}, {"frequency_cm-1": 116, "symmetry": "Bu (⊥ b)", "relative_intensity": 25, "raman_active": false, "kinetic_energy": "Cl 77%, Tl 18%", "motion": "bends TlCl₆ groups"}, {"frequency_cm-1": 117, "symmetry": "Au (∥ b)", "relative_intensity": 4, "raman_active": false, "kinetic_energy": "Cl 81%", "motion": "bends TlCl₆ groups"}, {"frequency_cm-1": 121, "symmetry": "Bu (⊥ b)", "relative_intensity": 58, "raman_active": false, "kinetic_energy": "Cl 69%, Tl 21%", "motion": "bends TlCl₆ groups"}, {"frequency_cm-1": 124, "symmetry": "Au (∥ b)", "relative_intensity": 0, "raman_active": false, "kinetic_energy": "Cl 82%", "motion": "bends TlCl₆ groups"}, {"frequency_cm-1": 125, "symmetry": "Bg", "relative_intensity": null, "raman_active": true, "kinetic_energy": "Cl 94%", "motion": "bends TlCl₆ groups"}, {"frequency_cm-1": 125, "symmetry": "Ag", "relative_intensity": null, "raman_active": true, "kinetic_energy": "Cl 97%", "motion": "bends TlCl₆ groups"}, {"frequency_cm-1": 126, "symmetry": "Au (∥ b)", "relative_intensity": 4, "raman_active": false, "kinetic_energy": "Cl 82%", "motion": "bends TlCl₆ groups"}, {"frequency_cm-1": 127, "symmetry": "Bu (⊥ b)", "relative_intensity": 56, "raman_active": false, "kinetic_energy": "Cl 75%", "motion": "bends TlCl₆ groups"}, {"frequency_cm-1": 131, "symmetry": "Bu (⊥ b)", "relative_intensity": 14, "raman_active": false, "kinetic_energy": "Cl 64%, Tl 22%", "motion": "bends TlCl₆ groups"}, {"frequency_cm-1": 133, "symmetry": "Ag", "relative_intensity": null, "raman_active": true, "kinetic_energy": "Cl 96%", "motion": "bends TlCl₆ groups"}, {"frequency_cm-1": 134, "symmetry": "Bg", "relative_intensity": null, "raman_active": true, "kinetic_energy": "Cl 93%", "motion": "bends TlCl₆ groups"}, {"frequency_cm-1": 134, "symmetry": "Ag", "relative_intensity": null, "raman_active": true, "kinetic_energy": "Cl 93%", "motion": "bends TlCl₆ groups"}, {"frequency_cm-1": 138, "symmetry": "Bu (⊥ b)", "relative_intensity": 77, "raman_active": false, "kinetic_energy": "Cl 82%", "motion": "bends TlCl₆ groups"}, {"frequency_cm-1": 138, "symmetry": "Au (∥ b)", "relative_intensity": 50, "raman_active": false, "kinetic_energy": "Cl 79%", "motion": "bends TlCl₆ groups"}, {"frequency_cm-1": 139, "symmetry": "Bg", "relative_intensity": null, "raman_active": true, "kinetic_energy": "Cl 96%", "motion": "bends TlCl₆ groups"}, {"frequency_cm-1": 140, "symmetry": "Au (∥ b)", "relative_intensity": 11, "raman_active": false, "kinetic_energy": "Cl 86%", "motion": "bends TlCl₆ groups"}, {"frequency_cm-1": 143, "symmetry": "Bg", "relative_intensity": null, "raman_active": true, "kinetic_energy": "Cl 94%", "motion": "bends TlCl₆ groups"}, {"frequency_cm-1": 145, "symmetry": "Ag", "relative_intensity": null, "raman_active": true, "kinetic_energy": "Cl 90%", "motion": "bends TlCl₆ groups"}, {"frequency_cm-1": 147, "symmetry": "Bu (⊥ b)", "relative_intensity": 11, "raman_active": false, "kinetic_energy": "Cl 81%", "motion": "bends TlCl₆ groups"}, {"frequency_cm-1": 147, "symmetry": "Au (∥ b)", "relative_intensity": 0, "raman_active": false, "kinetic_energy": "Cl 80%", "motion": "bends TlCl₆ groups"}, {"frequency_cm-1": 148, "symmetry": "Ag", "relative_intensity": null, "raman_active": true, "kinetic_energy": "Cl 94%"}, {"frequency_cm-1": 152, "symmetry": "Au (∥ b)", "relative_intensity": 0, "raman_active": false, "kinetic_energy": "Cl 78%", "motion": "bends TlCl₆ groups"}, {"frequency_cm-1": 152, "symmetry": "Ag", "relative_intensity": null, "raman_active": true, "kinetic_energy": "Cl 89%", "motion": "bends TlCl₆ groups"}, {"frequency_cm-1": 153, "symmetry": "Bg", "relative_intensity": null, "raman_active": true, "kinetic_energy": "Cl 90%", "motion": "bends TlCl₆ groups"}, {"frequency_cm-1": 159, "symmetry": "Bg", "relative_intensity": null, "raman_active": true, "kinetic_energy": "Cl 90%", "motion": "bends TlCl₆ groups"}, {"frequency_cm-1": 161, "symmetry": "Bu (⊥ b)", "relative_intensity": 18, "raman_active": false, "kinetic_energy": "Cl 84%", "motion": "bends TlCl₆ groups"}, {"frequency_cm-1": 163, "symmetry": "Ag", "relative_intensity": null, "raman_active": true, "kinetic_energy": "Cl 95%", "motion": "stretches Tl–Cl antisymmetrically"}, {"frequency_cm-1": 168, "symmetry": "Bg", "relative_intensity": null, "raman_active": true, "kinetic_energy": "Cl 98%", "motion": "stretches Tl–Cl antisymmetrically"}, {"frequency_cm-1": 174, "symmetry": "Ag", "relative_intensity": null, "raman_active": true, "kinetic_energy": "Cl 100%", "motion": "stretches Tl–Cl antisymmetrically"}, {"frequency_cm-1": 177, "symmetry": "Ag", "relative_intensity": null, "raman_active": true, "kinetic_energy": "Cl 100%", "motion": "stretches Tl–Cl antisymmetrically"}, {"frequency_cm-1": 183, "symmetry": "Bg", "relative_intensity": null, "raman_active": true, "kinetic_energy": "Cl 98%", "motion": "stretches Tl–Cl antisymmetrically"}, {"frequency_cm-1": 185, "symmetry": "Bg", "relative_intensity": null, "raman_active": true, "kinetic_energy": "Cl 99%", "motion": "stretches Tl–Cl antisymmetrically"}, {"frequency_cm-1": 192, "symmetry": "Bu (⊥ b)", "relative_intensity": 14, "raman_active": false, "kinetic_energy": "Cl 88%", "motion": "stretches Tl–Cl antisymmetrically"}, {"frequency_cm-1": 193, "symmetry": "Ag", "relative_intensity": null, "raman_active": true, "kinetic_energy": "Cl 98%", "motion": "stretches Tl–Cl antisymmetrically"}, {"frequency_cm-1": 193, "symmetry": "Au (∥ b)", "relative_intensity": 27, "raman_active": false, "kinetic_energy": "Cl 88%", "motion": "stretches Tl–Cl antisymmetrically"}, {"frequency_cm-1": 215, "symmetry": "Bu (⊥ b)", "relative_intensity": 45, "raman_active": false, "kinetic_energy": "Cl 88%", "motion": "stretches Tl–Cl antisymmetrically"}, {"frequency_cm-1": 215, "symmetry": "Bg", "relative_intensity": null, "raman_active": true, "kinetic_energy": "Cl 98%", "motion": "stretches Tl–Cl antisymmetrically"}, {"frequency_cm-1": 219, "symmetry": "Au (∥ b)", "relative_intensity": 39, "raman_active": false, "kinetic_energy": "Cl 85%", "motion": "stretches Tl–Cl antisymmetrically"}, {"frequency_cm-1": 224, "symmetry": "Bu (⊥ b)", "relative_intensity": 3, "raman_active": false, "kinetic_energy": "Cl 87%", "motion": "stretches Tl–Cl antisymmetrically"}, {"frequency_cm-1": 227, "symmetry": "Au (∥ b)", "relative_intensity": 32, "raman_active": false, "kinetic_energy": "Cl 85%", "motion": "stretches Tl–Cl antisymmetrically"}, {"frequency_cm-1": 238, "symmetry": "Au (∥ b)", "relative_intensity": 14, "raman_active": false, "kinetic_energy": "Cl 86%", "motion": "stretches Tl–Cl antisymmetrically"}, {"frequency_cm-1": 240, "symmetry": "Bu (⊥ b)", "relative_intensity": 100, "raman_active": false, "kinetic_energy": "Cl 86%", "motion": "stretches Tl–Cl antisymmetrically"}, {"frequency_cm-1": 247, "symmetry": "Au (∥ b)", "relative_intensity": 11, "raman_active": false, "kinetic_energy": "Cl 86%", "motion": "stretches Tl–Cl antisymmetrically"}, {"frequency_cm-1": 251, "symmetry": "Bg", "relative_intensity": null, "raman_active": true, "kinetic_energy": "Cl 100%", "motion": "stretches Tl–Cl symmetrically"}, {"frequency_cm-1": 251, "symmetry": "Ag", "relative_intensity": null, "raman_active": true, "kinetic_energy": "Cl 99%", "motion": "stretches Tl–Cl symmetrically"}, {"frequency_cm-1": 253, "symmetry": "Bu (⊥ b)", "relative_intensity": 51, "raman_active": false, "kinetic_energy": "Cl 86%", "motion": "stretches Tl–Cl antisymmetrically"}, {"frequency_cm-1": 264, "symmetry": "Bg", "relative_intensity": null, "raman_active": true, "kinetic_energy": "Cl 99%", "motion": "stretches Tl–Cl symmetrically"}, {"frequency_cm-1": 264, "symmetry": "Bu (⊥ b)", "relative_intensity": 18, "raman_active": false, "kinetic_energy": "Cl 84%, Tl 16%", "motion": "stretches Tl–Cl antisymmetrically"}, {"frequency_cm-1": 267, "symmetry": "Ag", "relative_intensity": null, "raman_active": true, "kinetic_energy": "Cl 99%", "motion": "stretches Tl–Cl symmetrically"}, {"frequency_cm-1": 268, "symmetry": "Au (∥ b)", "relative_intensity": 4, "raman_active": false, "kinetic_energy": "Cl 85%", "motion": "stretches Tl–Cl antisymmetrically"}]}, "ground_state": {"method": "r²SCAN+rVV10", "program": "dft", "energy_above_hull_meV_per_atom": 0, "magnetic_order": "none"}, "notes_on_the_results": {"notes": ["The Born charges, as means over directions and each element's atoms, are 1.24 for Rb, 3.16 for Tl and −1.15 for Cl. A line's dipole needn't follow from the mean Born charges, since their principal values run from −1.73 to −0.78 for Cl."]}, "run_times": {"this_property": ["r²SCAN+rVV10 finite-difference Γ-point phonons with their ground state (40 atoms, 18 k-points): 19 min on 16 vCPUs (Intel Xeon).", "r²SCAN DFPT permittivity and Born charges with their ground state (40 atoms, 18 k-points, further k-points of its own for the field's response): 86 s on 16 vCPUs (Intel Xeon).", "Together these used 5.5 vCPU-hours."]}}